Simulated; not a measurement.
{"formula": "KNaNbOF5", "space_group": "P4/nmm", "property": "refractive index and optical absorption", "method": {"name": "r²SCAN by independent particles, moved to HSE06's gap, without excitons, local fields, phonons or spin–orbit coupling", "program": "dft", "known_error": "In our tests on 54 crystals with direct gaps over 1.2 eV, it missed the refractive index measured below the gap by 3% on average, while Abbe numbers were about a quarter too high, and absorption near the edge was often only half the measured."}, "notes": ["The onsets share the error of HSE06's gap. In our tests on 35 oxides of early transition metals to which it gave over 4 eV, HSE06's gap was always wider than the measured one, mostly an edge of absorption, by 1.0 eV on average.", "Coordinates of k are in the reciprocal axes of the conventional cell.", "The remaining notes are on the crystal's structure and ground state.", "In a wide-gap oxide of Ti, V, Nb, Ta, Mo or W, the gap in r²SCAN is typically 0 to 15% below the measured edge of absorption, by our tests."], "caution": "Some of these results are doubtful; see the notes after them.", "structure": {"origin_choice": 2, "cell": {"a": 5.918, "c": 8.514}, "sites": [["K", "2a", 0.75, 0.25, 0], ["Na", "2c", 0.25, 0.25, 0.266], ["Nb", "2c", 0.25, 0.25, 0.736], ["O", "2c", 0.25, 0.25, 0.5336], ["F", "2c", 0.25, 0.25, 0.9905], ["F", "8j", 0.0191, 0.0191, 0.7751]], "relaxed_in": "r²SCAN", "starting_structure": "a calculated one from the Materials Project"}, "values": {"refractive_index_at_long_wavelengths": 1.48, "electronic_permittivity": 2.2, "refractive_index_at_589_nm": 1.5, "refractive_index_at_589_nm_by_polarisation": {"across c": 1.45, "along c": 1.59}, "birefringence_at_long_wavelengths": 0.128, "birefringence_at_589_nm": 0.137, "abbe_number": 57, "onset_of_direct_absorption_at_1_per_μm_eV": 6.62, "onset_above_band_gap_eV": 0.12, "onset_of_direct_absorption_at_10_per_μm_eV": 7.89, "direct_absorption_at_589_nm_per_μm": 0, "efficiency_of_an_ideal_solar_cell_0.5_μm_thick_by_direct_absorption_percent": 0.0}, "ground_state": {"method": "r²SCAN", "program": "dft", "energy_above_hull_meV_per_atom": 9, "magnetic_order": "none"}, "notes_on_the_results": {"notes": ["Every transition is moved up by 1.39 eV, which makes the least direct gap 6.50 eV, as in HSE06. That is also its band gap.", "The transition across r²SCAN's least direct gap, at a point near k = (0, 0, 0.13), is forbidden or nearly so: its Kane energy 2|p|²/m is under 0.01 eV. The first transition at that point whose mean Kane energy is 1 eV or more lies 1.43 eV higher.", "Some polarisation reaches 1 per μm at 6.60 eV, but from 7.24 to 7.78 eV none does, and only at 7.81 eV do they all. By axis, it is first reached at 6.60 eV across c and 7.81 eV along c. In between, the strongest absorption falls back to 0.00 per μm, at 7.40 eV.", "Up to 14 eV, the mean ε₂, smoothed, has 7 peaks, of which the lowest in energy and the most prominent are 6.6 at 8.0 eV, 3.8 at 8.5 eV, 1.7 at 9.8 eV and 3.0 at 12.2 eV.", "A weaker band lies below the main absorption, and the onset at 1 per μm may be either's."]}, "run_times": {"this_property": ["HSE06 single point with band energies (18 atoms, 32 k-points, bands at 1 k-point): 23 s on 16 vCPUs (AMD EPYC).", "r²SCAN single point with independent-particle optics, 2 runs (18 atoms, 64 k-points): 19 s (1 k-point for the optics, 48 empty bands) and 11 min (71 empty bands) on 4 vCPUs (AMD EPYC).", "Together these used 53 vCPU-minutes."]}}